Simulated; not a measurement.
{"material": "amorphous La₅₀Ta₅₀ oxide", "nominal_atomic_percent": {"La": 16.67, "O": 66.67, "Ta": 16.67}, "how_its_cells_were_made": "The learned potential PET-MAD-S 1.6 cooled 6 melts of about 102 atoms (starting temperature 4000 to 4400 K) at 87 to 97 K/ps, with its pressure corrected to DFT's, to 45% of their starting temperature, and then to 300 K in a few ps. VASP, in r²SCAN+rVV10 without spin, then relaxed each glass's atoms and volume at 0 K. Springs kept the hot anions from pairing. So fast a quench leaves more disorder than a real glass has, and the composition may really crystallise or unmix.", "cell": "Number 4 of 6. One cell's values scatter about the glass's.", "atoms_in_the_cell": {"La": 17, "O": 68, "Ta": 17}, "structure": {"method": "A learned potential's quench, last relaxed in r²SCAN+rVV10 by our DFT code.", "cubic_cell_side_angstrom": 11.408, "positions_angstrom": {"La": [[5.85, 2.75, 5.94], [6.75, 1.88, 2.22], [6.08, 10.95, 7.63], [9.29, 9.21, 6.94], [1.18, 3.15, 5.56], [5.27, 2.38, 9.96], [6.27, 8.27, 10.16], [2.91, 5.97, 11.06], [9.06, 9.91, 2.12], [7.93, 5.06, 8.09], [4.98, 7.8, 2.24], [3.84, 5.06, 7.67], [9.75, 2.36, 0.22], [0.27, 6.7, 7.88], [2.44, 8.35, 4.9], [9.75, 6.93, 10.96], [0.47, 10.2, 9.98]], "O": [[4.31, 6.95, 9.05], [9.92, 0.3, 10.0], [10.65, 8.68, 8.79], [11.28, 3.04, 7.72], [6.28, 5.56, 2.21], [4.33, 9.53, 3.78], [4.44, 1.18, 7.6], [5.26, 3.44, 3.56], [7.52, 2.35, 4.41], [2.46, 7.41, 7.05], [4.67, 8.49, 6.42], [8.38, 9.27, 11.17], [11.09, 3.71, 10.44], [1.71, 5.11, 9.03], [6.92, 10.89, 2.96], [8.52, 5.57, 1.13], [3.23, 4.69, 1.73], [3.53, 4.08, 5.54], [4.92, 4.54, 10.74], [2.3, 3.3, 3.46], [0.71, 5.57, 5.84], [0.4, 2.82, 1.5], [0.61, 9.65, 5.85], [4.95, 1.32, 0.81], [5.35, 0.48, 5.18], [9.85, 10.51, 4.47], [5.22, 6.84, 0.23], [7.5, 8.07, 1.94], [8.82, 2.77, 8.96], [1.59, 0.89, 6.45], [7.02, 9.58, 5.69], [11.01, 8.75, 0.72], [10.02, 7.09, 5.95], [0.9, 0.63, 3.89], [6.7, 0.52, 9.79], [9.84, 5.91, 8.98], [0.47, 6.24, 0.64], [2.4, 10.3, 8.14], [9.09, 2.73, 2.47], [7.88, 9.91, 8.71], [3.65, 0.46, 10.01], [2.67, 2.9, 8.05], [1.2, 1.23, 9.36], [10.97, 4.2, 4.07], [7.43, 7.49, 7.43], [1.98, 8.13, 9.72], [8.74, 5.21, 4.19], [8.78, 3.62, 6.37], [1.12, 9.49, 2.9], [4.82, 9.51, 8.97], [7.37, 6.09, 10.26], [10.3, 0.19, 7.11], [6.8, 7.32, 4.24], [4.91, 9.78, 0.5], [7.08, 3.34, 0.25], [2.37, 3.27, 10.99], [2.02, 10.49, 0.51], [7.69, 1.21, 6.99], [10.89, 0.08, 1.37], [10.33, 1.91, 5.25], [8.19, 0.42, 0.72], [2.63, 1.07, 1.74], [3.86, 6.45, 3.96], [2.6, 7.69, 1.41], [9.88, 7.21, 2.97], [0.87, 6.93, 3.62], [5.8, 5.65, 6.29], [5.81, 3.73, 8.1]], "Ta": [[3.28, 8.48, 8.43], [8.04, 6.45, 2.76], [3.8, 4.55, 3.67], [1.01, 3.26, 9.28], [6.46, 5.17, 0.27], [10.76, 6.07, 4.54], [11.26, 11.3, 5.4], [9.21, 3.2, 4.28], [9.36, 2.02, 7.36], [2.6, 0.85, 8.03], [0.79, 7.67, 1.79], [6.19, 7.43, 6.03], [5.9, 10.37, 4.38], [2.16, 2.96, 1.47], [1.09, 11.22, 2.17], [8.25, 11.0, 10.35], [3.83, 11.28, 0.33]]}}, "density": {"method": "The volume that VASP's r²SCAN+rVV10 gave after the learned potential's quench.", "known_error": "It was 4% from the measured density (root mean square) in 45 oxide glasses and dense films.", "g_per_cm3": 7.3}, "thermal_conductivity": {"method": "Calculated by the harmonic theory of Allen and Feldman, in r²SCAN+rVV10 without spin, by our plane-wave PAW DFT code. That relaxed the cell's atoms again at its volume, to 0.003 eV/Å, and found its force constants by perturbation theory, at 500 eV and Γ. They were interpolated to 4×4×4 wavevectors, with the long-ranged forces of the Born charges. A mode's diffusivity sums its couplings to the others by the heat flux, and we gave that sum's delta function a Gaussian's standard deviation of 0.94 meV, which is four spacings of the lower half of the modes. The modes have Bose–Einstein statistics, and the structure is frozen at every temperature. Anharmonicity, the long free paths of sound waves, any electrons' heat and a film's interfaces are left out.", "known_error": "It usually reads low, and it failed its check on films. For about 55 bulk oxide glasses at room temperature, it gave a median 0.8 of the measured value, and 0.65 to 1.1 for eight in ten. About a quarter of those were measured as diffusivities, which we multiplied by our own heat capacities. For 19 oxide and nitride films the median was 0.8 too, but that range was 0.5 to 1.6, and it predicted the changes between one laboratory's films no better than assuming none. In–Zn and In–Ga–Zn oxides read 0.45 to 0.75, and no oxide of Hf or Zr could be checked. Other temperatures are nearly unchecked, and the cold values can be much lower still, as Si₃N₄'s was at 100 K.", "at_300_k_w_per_m_k": 0.697, "along_x_y_and_z_at_300_k_w_per_m_k": [0.696, 0.67, 0.724], "by_temperature_w_per_m_k": {"100 K": 0.394, "150 K": 0.511, "200 K": 0.594, "250 K": 0.654, "300 K": 0.697, "400 K": 0.75, "500 K": 0.78, "600 K": 0.798}}, "dielectric_response": {"method": "Perturbation theory in r²SCAN+rVV10 by our DFT code, on a shifted 2×2×2 mesh, with the ions' part from the harmonic modes at Γ. One soft mode can dominate that part in a cell.", "known_error": "These weren't themselves checked against measurements. In 356 oxide cells both constants were a median 2% above those of a method in VASP, whose static constant erred by about 25% against measured oxides. That one was 1.6 to 1.8 times too high for five of nine films with much La or Zr, and only 0.4 to 0.6 of the four highest measured constants, those of Nb₂O₅, SrTa₂O₆, LaLuO₃ and a bismuth borate.", "electronic_dielectric_constant": 4.21, "static_dielectric_constant": 20.7, "mean_born_charges_e": {"La": 4.37, "O": -2.44, "Ta": 5.37}}, "run_times": ["r²SCAN+rVV10 relaxation, perturbation theory with a field and Allen–Feldman sums in our DFT code (102 atoms): 796 s on 16 vCPUs (AMD EPYC)."]}